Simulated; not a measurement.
{"formula": "Ba2SrThTe7", "space_group": "Imm2", "property": "electric field gradients and quadrupole couplings", "method": {"name": "r²SCAN+rVV10", "program": "dft", "known_error": "In our tests on 74 crystals, 83 quadrupole couplings of various elements lay typically 10% from the measured ones, and within 25% four times in five, though small ones can be far off."}, "notes": ["The gradients are for atoms at rest. Vzz is the tensor's principal value of largest size. A coupling is the size of eQVzz/h, for the isotope's tabulated quadrupole moment Q (Stone, IAEA, INDC(NDS)-0833, 2021). A site's number counts its element's sites in the structure's order.", "Spin–orbit coupling is left out, which can move the gradients at and beside Th and Te. In our tests it moved some heavy elements' by next to nothing, and Bi's in Bi₂Se₃ by over half.", "We haven't compared a gradient at Th with measurement, so the known error doesn't cover it.", "The remaining notes are on the crystal's structure and ground state.", "The ground state's two gaps alone don't show whether spin–orbit coupling has inverted the bands."], "caution": "Some of these results are doubtful; see the notes after them.", "structure": {"cell": {"a": 6.218, "b": 13.187, "c": 10.028}, "sites": [["Ba", "4d", 0, 0.2606, 0], ["Sr", "2a", 0, 0, 0.2867], ["Th", "2b", 0, 0.5, 0.3846], ["Te", "2a", 0, 0, 0.9483], ["Te", "4c", 0.2759, 0, 0.5891], ["Te", "4d", 0, 0.2614, 0.3436], ["Te", "4d", 0, 0.3957, 0.6801]], "relaxed_in": "r²SCAN+rVV10", "starting_structure": "a calculated one, made by putting other elements into a structure from the Materials Project or the Crystallography Open Database and relaxing it with the learned potential PET-OMat"}, "values": {"sites": {"Ba": {"Vzz_1e21_V_per_m2": 2.75, "asymmetry": 0.48, "Vzz_axis": "towards a neighbouring Te", "isotope": "137Ba", "quadrupole_coupling_size_MHz": 15.7, "highest_NQR_line_MHz": 8.16}, "Sr": {"Vzz_1e21_V_per_m2": 0.89, "asymmetry": 0.87, "isotope": "87Sr", "quadrupole_coupling_size_MHz": 6.59, "highest_NQR_line_MHz": 1.03}, "Th": {"Vzz_1e21_V_per_m2": -7.26, "asymmetry": 0.5, "isotope": "229Th", "quadrupole_coupling_size_MHz": 546, "highest_NQR_line_MHz": 157}, "Te1": {"Vzz_1e21_V_per_m2": 4.44, "asymmetry": 0.57}, "Te2": {"Vzz_1e21_V_per_m2": 79.0, "asymmetry": 0.22}, "Te3": {"Vzz_1e21_V_per_m2": 5.69, "asymmetry": 0.9}, "Te4": {"Vzz_1e21_V_per_m2": 73.7, "asymmetry": 0.1}}}, "ground_state": {"method": "r²SCAN+rVV10", "program": "dft", "energy_above_hull_meV_per_atom": 52, "magnetic_order": "none"}, "notes_on_the_results": {"notes": ["Where the asymmetry is near 1, Vzz's sign and axis say little.", "The remaining notes are on the crystal's structure and ground state.", "In r²SCAN+rVV10, a gap as narrow as this crystal's is often half the real one, or less."]}, "run_times": {"this_property": ["r²SCAN+rVV10 single point with electric field gradients (11 atoms, 96 k-points): 66 s on 4 vCPUs (Intel Xeon)."]}}